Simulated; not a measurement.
{"formula": "LiZnAsS4", "space_group": "I-4", "property": "refractive index and optical absorption", "method": {"name": "r²SCAN by independent particles, moved to HSE06's gap, without excitons, local fields, phonons or spin–orbit coupling", "program": "dft", "known_error": "In our tests on 54 crystals with direct gaps over 1.2 eV, it missed the refractive index measured below the gap by 3% on average, while Abbe numbers were about a quarter too high, and absorption near the edge was often only half the measured."}, "notes": ["The onsets share the error of HSE06's gap. In our tests on 150 semiconductors to which it gave 1 to 4 eV, HSE06 missed the measured gap by 0.3 eV on average, and was up to about 1 eV too narrow in ionic ones.", "Coordinates of k are in the reciprocal axes of the conventional cell.", "The remaining notes are on the crystal's structure and ground state.", "The gap in r²SCAN is typically 20 to 30% too narrow, by our tests."], "values": {"refractive_index_at_long_wavelengths": 2.23, "electronic_permittivity": 4.96, "refractive_index_at_589_nm": 2.33, "refractive_index_at_589_nm_by_polarisation": {"across c": 2.35, "along c": 2.28}, "birefringence_at_long_wavelengths": 0.074, "birefringence_at_589_nm": 0.076, "abbe_number": 16, "onset_of_direct_absorption_at_1_per_μm_eV": 3.5, "onset_above_band_gap_eV": 0.38, "onset_of_direct_absorption_at_10_per_μm_eV": 3.68, "direct_absorption_at_589_nm_per_μm": 0, "efficiency_of_an_ideal_solar_cell_0.5_μm_thick_by_direct_absorption_percent": 1.2}, "structure": {"cell": {"a": 5.812, "c": 9.252}, "sites": [["Li", "2a", 0, 0, 0], ["Zn", "2b", 0, 0, 0.5], ["As", "2c", 0, 0.5, 0.25], ["S", "8g", 0.2201, 0.2641, 0.3698]], "relaxed_in": "r²SCAN", "starting_structure": "a calculated one from the Alexandria database"}, "ground_state": {"method": "r²SCAN", "program": "dft", "energy_above_hull_meV_per_atom": 41, "magnetic_order": "none"}, "notes_on_the_results": {"notes": ["Every transition is moved up by 0.82 eV, which makes the least direct gap 3.41 eV, as in HSE06. The band gap in HSE06 is 3.12 eV, and without phonons nothing is absorbed between the two.", "The transition across r²SCAN's least direct gap, at the zone-boundary point k = (0.5, 0.5, 0), is weak: its Kane energy 2|p|²/m is 0.14 eV, as a mean over polarisations (0.21 across c and 0.00 along c). The first transition at that point whose mean Kane energy is 1 eV or more lies 1.57 eV higher.", "The polarisations' onsets lie close together: their spread, from where one reaches 1 per μm to where all do, is 0.05 eV.", "Up to 10 eV, the mean ε₂, smoothed by 0.1 eV, has 5 peaks, of which the lowest in energy and the most prominent are 2.8 at 4.3 eV, 7.8 at 6.2 eV, 7.2 at 7.5 eV and 6.9 at 9.6 eV.", "Sunlight (AM1.5G) offers 1.3 mA/cm² above the band gap of 3.12 eV, of which a film 500 nm thick on a mirror, with no reflection at its front, absorbs 0.5 by direct transitions. With only the radiative loss of a perfect absorber with that gap, a film's efficiency would be 1.2%."]}, "run_times": {"this_property": ["HSE06 single point with band energies (7 atoms, 4×4×4 k-mesh, bands at 2 k-points): 18 s on 16 vCPUs (Intel Xeon).", "r²SCAN single point with independent-particle optics (7 atoms, 5×5×5 k-mesh, 57 bands, k·p interpolation between the k-points): 26 s on 4 vCPUs (Intel Xeon).", "r²SCAN single point with independent-particle optics (7 atoms, 5×5×5 k-mesh, 1 k-point for the optics, 14 empty bands): 14 s on 4 vCPUs (Intel Xeon).", "Together these used 7.5 vCPU-minutes."]}}